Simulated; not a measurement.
{"formula": "HoAuSn", "space_group": "F-43m", "property": "piezoelectric response", "method": {"name": "r²SCAN, from the Berry phases and stresses of strained cells, the Born charges and the vibrations at Γ, at 0 K", "program": "our DFT code", "known_error": "In our tests of r²SCAN on three crystals like wurtzite, d₃₃ was 2 to 20% from the measured one, and a soft crystal's coefficients, or those whose electrons' and atoms' parts largely cancel, can be much further off; none of those tests used our PAW files with 4f in the core."}, "notes": ["The coefficients are the independent ones of one domain, in Voigt's notation, with x along a and y in the plane of a and b. e is for a held strain, and d for a free crystal. Both change sign in the inverted crystal.", "The remaining notes are on the crystal's structure and ground state.", "Ho is calculated as trivalent, with its 4f electrons held in the core, so their moment and levels are left out. Its PAW file is pslibrary's, regenerated with an added f projector that was set by agreement with VASP.", "In an intermetallic compound, boride, carbide or silicide of a transition metal, the gap in r²SCAN can be too wide as well as too narrow.", "With spin–orbit coupling a gap in r²SCAN is usually too narrow, so it needn't be nearer the real one than the gap without.", "The ground state's values with spin–orbit coupling are our DFT code's without it, plus the changes that VASP finds in r²SCAN, since our DFT code can't add it with our PAW files that hold 4f electrons in the core."], "caution": "Some of these results are doubtful; see the notes after them.", "values": {"largest_longitudinal_e_C_per_m2": 0.45, "largest_longitudinal_d_pC_per_N": 4.2, "largest_shear_d_pC_per_N": 7.3, "size_of_hydrostatic_d_pC_per_N": 0.0, "largest_longitudinal_g_mV_m_per_N": 22.9, "largest_thickness_coupling_k2_percent": 0.7, "largest_shear_thickness_coupling_k2_percent": 1.5, "largest_clamped_film_e31f_C_per_m2": 0.4, "largest_harvesting_figure_GPa": 0.9, "e_C_per_m2": {"e14": 0.39}, "d_pC_per_N": {"d14": 7.3}, "elastic_constants_GPa": {"C11": 149, "C12": 65.1, "C44": 53.2}}, "structure": {"cell": {"a": 6.657}, "sites": [["Ho", "4a", 0, 0, 0], ["Au", "4c", 0.25, 0.25, 0.25], ["Sn", "4b", 0.5, 0.5, 0.5]], "relaxed_in": "r²SCAN", "starting_structure": "a measured one from the Crystallography Open Database"}, "ground_state": {"method": "r²SCAN", "program": "our DFT code", "energy_above_hull_meV_per_atom": 0, "magnetic_order_without_4f_moments": "none"}, "notes_on_the_results": {"notes": ["The longitudinal e is largest in size along [111], at +0.45 C/m². Of that, +0.12 comes from the electrons with the atoms held, and +0.33 from the atoms' shifts, to which the vibration at 131 cm⁻¹ (55% Au and 41% Ho, by kinetic energy) gives +0.28.", "A plate's most nearly longitudinal thickness vibration has a coupling k² of up to 0.7%, with the plate's normal along [111]. Along it, the static permittivity with the cell held is 20.4, and the stiffness against stretching is 164 GPa. A shear thickness vibration's k² is up to 1.5%, with the normal along [110]. Its motion is along (x, y, z) = (0.00, 0.00, 1.00), with an e of 0.39 C/m² in size and a stiffness at zero field of 53.2 GPa. The static permittivity along that normal is 20.4.", "In a film that its substrate holds in the plane, the transverse coefficient e₃₁,f, which is the charge on its faces for a stretch in the plane, is up to 0.40 C/m² in size, with the film's normal along (x, y, z) = (0.47, 0.47, 0.75). With that normal, e₃₁,f is −0.40 C/m² for a stretch along (x, y, z) = (0.71, −0.71, 0.00), against −0.23 for one across that. Of the −0.40, −0.11 comes from the electrons with the atoms held, and −0.29 from the atoms' shifts, to which the vibration at 131 cm⁻¹ (55% Au and 41% Ho, by kinetic energy) gives −0.26. The harvesting figure e₃₁,f²/ε is up to 0.90 GPa, with the normal along (x, y, z) = (0.47, 0.47, 0.75), where the film's relative permittivity is 20.5.", "In size, the largest longitudinal d is 4.2 pC/N, along [111]. The largest voltage coefficient g of a plate with electrodes on its faces, which is d over the free crystal's permittivity, both along its normal, is 22.9 mV m/N, along [111]. The largest shear coefficient of any cut is 7.3 pC/N in size, with the field along [001], and the shear in the plane normal to the field. The crystal isn't polar, so an equal pressure on all sides gives no polarisation.", "Spin–orbit coupling closes the gap in r²SCAN, so these values, which leave it out, may be far off."]}, "run_times": {"this_property": ["Our DFT code, r²SCAN DFPT Γ-point phonons, permittivity and Born charges with their ground state (3 atoms, 7×7×7 k-mesh, 10×10×10 non-uniform k-mesh for the field's response in a reduced basis): 1.8 min on 4 vCPUs (AMD EPYC).", "Our DFT code, r²SCAN single point with Berry-phase polarisation, 3 runs (3 atoms, 7×7×7 k-mesh): 8 to 19 s each on 4 vCPUs (AMD EPYC), summing to 43 s.", "Together these used 10 vCPU-minutes."]}}